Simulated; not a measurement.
{"formula": "Tl2TiGe3O9", "space_group": "P6_3/m", "property": "electronic permittivity and Born charges", "method": {"name": "HSE06 perturbation theory, with the ions held, on the structure from r²SCAN", "program": "dft", "known_error": "In our tests of HSE06 on 19 crystals without moments, the electronic permittivity was typically 2% from the measured one, and at worst 35% too low."}, "notes": ["The indices and the reflectance, at normal incidence, hold well below the gap and above the vibrations, and the polarisability is by Clausius and Mossotti's relation. A single permittivity is a mean over directions, and the single index and the reflectance follow from the mean electronic permittivity. The principal indices are listed lowest first, and the birefringence is their spread.", "Tensors have x along a and y in the plane of a and b, and a Born tensor is that of the atom at its site's listed position, with a row for each direction of the field. An element's sites are numbered in the structure's order.", "The structure's stability wasn't tested in HSE06.", "The values leave out spin–orbit coupling.", "The remaining notes are on the crystal's structure and ground state.", "In a wide-gap oxide of Ti, V, Nb, Ta, Mo or W, the gap in r²SCAN is typically 0 to 15% below the measured edge of absorption, by our tests."], "values": {"electronic_permittivity": 3.96, "refractive_index": 1.99, "principal_refractive_indices": [1.981, 1.981, 2.007], "birefringence": 0.027, "reflectance_below_the_gap": 0.11, "electronic_polarisability_Å3_per_formula_unit": 26.0, "electronic_permittivity_tensor": [[3.92, 0, 0], [0, 3.92, 0], [0, 0, 4.03]], "born_charges_e": [{"site": "Tl", "mean": 1.82, "tensor": [[2.14, 0, 0], [0, 2.14, 0], [0, 0, 1.18]]}, {"site": "Ti", "mean": 6.04, "tensor": [[5.93, -0.56, 0], [0.56, 5.93, 0], [0, 0, 6.24]]}, {"site": "Ge", "mean": 3.73, "tensor": [[3.54, 0.64, 0], [0.25, 3.52, 0], [0, 0, 4.13]]}, {"site": "O1", "mean": -2.12, "tensor": [[-1.72, -0.45, 0], [-0.32, -3.04, 0], [0, 0, -1.6]]}, {"site": "O2", "mean": -2.42, "tensor": [[-2.07, 0.63, -0.86], [0.57, -2.49, 0.76], [-0.84, 0.76, -2.7]]}]}, "structure": {"cell": {"a": 6.991, "c": 10.364}, "sites": [["Tl", "4f", "1/3", "2/3", 0.0553], ["Ti", "2b", 0, 0, 0], ["Ge", "6h", 0.3669, 0.1221, 0.25], ["O", "6h", 0.476, 0.4108, 0.25], ["O", "12i", 0.0027, 0.7716, 0.6078]], "relaxed_in": "r²SCAN", "starting_structure": "a measured one from the Crystallography Open Database"}, "ground_state": {"method": "r²SCAN", "program": "dft", "energy_above_hull_meV_per_atom": 2, "magnetic_order": "none"}, "run_times": {"this_property": ["HSE06 single point (30 atoms, 18 k-points): 19 s on 16 vCPUs (Intel Xeon).", "HSE06 DFPT permittivity and Born charges with their ground state (30 atoms, 18 k-points, further k-points of its own for the field's response): 2.1 min on 32 vCPUs (Intel Xeon).", "Together these used 72 vCPU-minutes."]}}